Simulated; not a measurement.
{"formula": "ZnMnO3", "space_group": "C2/m", "property": "magnetocrystalline anisotropy and orbital moments", "method": {"name": "r²SCAN with spin–orbit coupling, in the projected form, by second variation", "program": "dft", "known_error": "On insulators with first-row d³ or high-spin d⁵ ions in our tests, it missed the measured anisotropy by up to 0.35 meV per magnetic atom. On eight of those in the DFT code, second variation missed by up to 0.13 meV, which was half of that crystal's measured value, and gave the wrong sign for one with a tiny anisotropy. r²SCAN has no unique form for spins that can tilt. On 60 random magnets with small cells, in the DFT code but with older PAW data and coarser k-meshes, the spin–orbit part in its multicollinear form, which we trust less, differed from the projected form's by a median of 21%, and had the other sign for 6. In the projected form, second variation came within 10% of self-consistent runs for 56 of the 58 of those that had both."}, "notes": ["These values belong to the calculated collinear order, which may well not be the real one, and another order would have others.", "In the calculated order, spins are opposed in all of the Mn–Mn pairs at 2.85 Å and in none at 2.91 Å. The real crystal's pattern can be another.", "Spin–orbit coupling is added to the collinear state by second variation. In r²SCAN the spin moments within atomic spheres are Mn ±2.52 μB. This calculation leaves out the U, so its moments and gap differ from the ground state's. Without spin–orbit coupling, and on a rough k-mesh, the gap is about 2.2 eV.", "The anisotropy is for 0 K, and includes the dipolar energy. We haven't tested the orbital moments against measurements.", "The remaining notes are on the crystal's structure and ground state.", "In our tests on oxides, the gap in r²SCAN with a U missed measured ones by 0.5 eV on average, and was about as often too wide as too narrow.", "r²SCAN+U can choose the wrong magnetic order, or give one to a crystal that really has none."], "caution": "Some of these results are doubtful; see the notes after them.", "values": {"anisotropy_constant_MJ_per_m3": 0.082, "anisotropy_energy_meV_per_magnetic_atom": 0.026, "easy_axis": "[1 0 0.13]", "hard_axis": "b", "direction_is_clear_of_the_known_error": false, "orbital_moments_μB": {"spins along [1 0 0.13]": {"Mn": -0.014}, "spins along [0.15 0 1]": {"Mn": -0.014}}}, "structure": {"cell": {"a": 4.831, "b": 8.931, "c": 4.918, "beta": 105.41}, "sites": [["Zn", "4g", 0, 0.1464, 0], ["Mn", "4h", 0, 0.3407, 0.5], ["O", "4i", 0.29, 0, 0.2765], ["O", "8j", 0.2439, 0.196, 0.7292]], "relaxed_in": "r²SCAN+U (U = 1.7 eV on Mn)", "starting_structure": "a calculated one from the Alexandria database"}, "ground_state": {"method": "r²SCAN+U", "program": "dft", "energy_above_hull_meV_per_atom": 97, "magnetic_order": "antiferromagnetic"}, "notes_on_the_results": {"notes": ["The easiest direction comes out as [1 0 0.13]. Spins along [0.15 0 1] cost 0.0263 meV per magnetic atom more, and along b, the hardest, 0.0319. The barrier between the first two is K = 0.082 MJ/m³. K is less than semilocal functionals usually miss by in an insulator, so which direction is easier isn't settled.", "In meV per magnetic atom, the energy along [0.15 0 1] less that along [1 0 0.13] is made of −0.020 from spin–orbit coupling in second variation and +0.046 from the dipolar fields between the atoms (without a sample's shape). Half the change in each element's spin–orbit energy is Zn +0.001, Mn −0.018, O −0.003. That splits what two elements cause together equally between them, and would add up to the first part if second order were exact.", "Orbital moments are means over a site's atoms, projected on orthogonalised (Löwdin) atomic orbitals, in second variation, and positive where parallel to the atom's spin.", "The dipolar part is summed over the spin density of the run without spin–orbit coupling. It leaves out each atom's field on itself, taking an atom to be all the points that lie nearest to it. With touching spheres as the atoms, it would be +0.045 meV per magnetic atom, in place of +0.046.", "In its projected form, r²SCAN sees the spin density only along the direction that is being tested, so a tilt of the spins away from that direction has no exchange field.", "The finest k-mesh has 432 points, with a smearing of 0.05 eV. The directions are compared by their free energies at that smearing. The PAW data and the cutoff, of 594 eV, are the defaults of the DFT code.", "The remaining notes are on the crystal's structure and ground state.", "Another structure of this formula, one from the Materials Project in space group R-3, lies 90 meV per atom below the crystal."]}, "run_times": {"this_property": ["r²SCAN single point (20 atoms, 54 k-points, spin-polarised): 13 s on 4 vCPUs (Intel Xeon).", "NumPy and SciPy, dipolar sum over the spin density: 7 s on 4 vCPUs (Intel Xeon).", "r²SCAN single point with force-theorem magnetic anisotropy, continued from the converged state (20 atoms, 54 k-points, 432-point k-mesh for the non-self-consistent bands, spin-polarised): 3.2 min on 4 vCPUs (Intel Xeon).", "Together these used 14 vCPU-minutes."]}}